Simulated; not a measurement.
{"formula": "CuInSe2", "space_group": "I-42d", "property": "sound speeds, the Debye temperature, and rough estimates of the thermal conductivity", "method": {"name": "Christoffel's equation for sound, starting from the crystal as relaxed in PBEsol", "program": "dft", "run_in": "PBEsol", "by_quantity": ["Debye temperature, longitudinal speed of sound, transverse speed of sound: PBEsol, from the elastic constants"], "in_general": "The elastic constants, from strained cells in the ground state's own method, give the speeds and the Debye temperature. Cahill's model gives the conductivity of a glass, and Slack's formula a rough one for the crystal, with no scattering calculated and the anharmonicity guessed from Poisson's ratio. In our test on 51 measured crystals, with r²SCAN's elastic constants, Slack's was typically off by a factor of 2.6, either way. The ground state's own program gives the stresses. Our own scripts fit the elastic constants to them, and apply the published formulas."}, "values": {"longitudinal_sound_speed_of_a_polycrystal_in_km/s": 4.01, "shear_sound_speed_of_a_polycrystal_in_km/s": 1.98, "Debye_mean_of_the_sound_speeds_in_km/s": 2.2, "highest_sound_speed_in_any_direction_in_km/s": 4.28, "lowest_sound_speed_in_any_direction_in_km/s": 1.52, "acoustic_impedance_of_a_polycrystal_in_MRayl": 23.3, "Debye_temperature_from_the_elastic_constants_in_K": 227, "least_lattice_thermal_conductivity_at_300_K_by_Cahill's_model_in_W/(m_K)": 0.51, "lattice_thermal_conductivity_at_300_K_by_Slack's_formula_in_W/(m_K)": null}, "structure": {"cell": {"a": 5.763, "c": 11.596}, "sites": [["Cu", "4a", 0, 0, 0], ["In", "4b", 0, 0, 0.5], ["Se", "8d", 0.216, 0.25, 0.125]], "relaxed_in": "PBEsol", "starting_structure": "a measured one from the Crystallography Open Database"}, "notes_on_the_results": {"notes": ["Sound, from the elastic constants by the DFT code's PBEsol: in a polycrystal 4.01 km/s lengthwise and 1.98 in shear, from a bulk modulus of 63.1 GPa, a shear modulus of 22.7 GPa and a density of 5.80 g/cm³. Its acoustic impedance is 23.3 MRayl.", "The three waves' speeds in km/s are 3.73, 2.36 and 2.35 along a; 3.75, 2.36 and 2.36 along c. Over all directions they range from 1.52 to 4.28.", "Debye temperature: 227 K, from a mean speed of 2.20 km/s, which is over the single crystal's directions and weights the slowest waves most.", "Cahill's model gives 0.51 W/(m K) at 300 K for the conductivity that its lattice would have as a glass, which is roughly the least that it could have.", "In PBEsol it is a metal, whose electrons carry and scatter heat, so Slack's estimate is left out."]}, "run_times": {"this_calculation": ["PBEsol relaxation in a fixed cell for the elastic constants, 4 runs (8 atoms, 12×12×12 k-mesh): from 1.8 min (6 steps) to 8.8 min (7 steps) on 16 vCPUs, summing to 15 min."]}}